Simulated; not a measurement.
{"series": "Responses to fields and strains: Al0.75Sc0.25N with n P on anion sites, in a cell of 48 formula units, stress-free", "what_changes": "the number n", "about": "These values are gathered from the members' own records, and the series may have further members that aren't given here. A pair of members is compared in the methods that have both. The methods disagree on it if two put it in opposite orders, each by more than any stated margin, and it's otherwise too close to tell if one is within that margin. Signs are counted likewise. A percentage is null where the mean size is within the margin. Agreement between methods doesn't show that they're right.", "quantities": [{"quantity": "the wurtzite phase's static permittivity along c", "methods_and_checks": ["DFT, for one domain at 0 K, from structures that the learned potential PET-MAD proposed. Each functional has its own relaxations. Against measurements, the static permittivity of stress-free cells in r²SCAN+rVV10 had errors of −35 to +15% (9 values) in AlN and its alloys."], "members": [{"member": "n = 0 (Al36Sc12N48)", "r²SCAN+rVV10": 11.97, "r²SCAN": 11.98, "PBEsol": 12.8, "LDA": 12.58, "HSE06": 11.86}, {"member": "n = 1 (Al36Sc12PN47)", "r²SCAN+rVV10": 12.4, "r²SCAN": 12.43, "PBEsol": 13.32, "LDA": 13.08, "HSE06": 12.27}, {"member": "n = 2 (Al36Sc12P2N46)", "r²SCAN+rVV10": 12.45, "r²SCAN": 12.5, "PBEsol": 13.47, "LDA": 13.23, "HSE06": 12.31}, {"member": "n = 4 (Al36Sc12P4N44)", "r²SCAN+rVV10": 14.06, "r²SCAN": 14.11, "PBEsol": 15.46, "LDA": 15.27, "HSE06": 13.82}], "agreement": {"margin": 0.05, "all methods": {"on_each_member's_sign": {"agree": 4, "disagree": 0}, "on_each_pair's_order": {"agree": 5, "disagree": 0, "too_close_to_tell": 1}}, "r²SCAN against r²SCAN+rVV10": {"on_each_member's_sign": {"agree": 4, "disagree": 0}, "on_each_pair's_order": {"agree": 5, "disagree": 0, "too_close_to_tell": 1}, "mean_difference": 0.035, "mean_absolute_difference_as_percent_of_the_mean_size": 0.3, "mean_absolute_difference_in_changes_between_members_as_percent_of_their_mean_size": 2.2}, "PBEsol against r²SCAN+rVV10": {"on_each_member's_sign": {"agree": 4, "disagree": 0}, "on_each_pair's_order": {"agree": 5, "disagree": 0, "too_close_to_tell": 1}, "mean_difference": 1.04, "mean_absolute_difference_as_percent_of_the_mean_size": 8.2, "mean_absolute_difference_in_changes_between_members_as_percent_of_their_mean_size": 28.6}, "LDA against r²SCAN+rVV10": {"on_each_member's_sign": {"agree": 4, "disagree": 0}, "on_each_pair's_order": {"agree": 5, "disagree": 0, "too_close_to_tell": 1}, "mean_difference": 0.82, "mean_absolute_difference_as_percent_of_the_mean_size": 6.4, "mean_absolute_difference_in_changes_between_members_as_percent_of_their_mean_size": 30.1}, "HSE06 against r²SCAN+rVV10": {"on_each_member's_sign": {"agree": 4, "disagree": 0}, "on_each_pair's_order": {"agree": 5, "disagree": 0, "too_close_to_tell": 1}, "mean_difference": -0.155, "mean_absolute_difference_as_percent_of_the_mean_size": 1.2, "mean_absolute_difference_in_changes_between_members_as_percent_of_their_mean_size": 6.3}}}, {"quantity": "the wurtzite phase's e33, in C/m²", "methods_and_checks": ["DFT, for one domain at 0 K, from structures that the learned potential PET-MAD proposed. Each functional has its own relaxations. Against measurements, the constants e of stress-free cells in r²SCAN+rVV10 had errors of −13 to +24% (14 values) in AlN and its alloys."], "members": [{"member": "n = 0 (Al36Sc12N48)", "r²SCAN+rVV10": 2.25, "r²SCAN": 2.17, "PBEsol": 2.36, "LDA": 2.49, "HSE06": 2.27}, {"member": "n = 1 (Al36Sc12PN47)", "r²SCAN+rVV10": 2.2, "r²SCAN": 2.13, "PBEsol": 2.32, "LDA": 2.44, "HSE06": 2.22}, {"member": "n = 2 (Al36Sc12P2N46)", "r²SCAN+rVV10": 2.02, "r²SCAN": 1.96, "PBEsol": 2.14, "LDA": 2.24, "HSE06": 2.04}, {"member": "n = 4 (Al36Sc12P4N44)", "r²SCAN+rVV10": 2.19, "r²SCAN": 2.12, "PBEsol": 2.36, "LDA": 2.48, "HSE06": 2.2}], "agreement": {"margin": 0.015, "all methods": {"on_each_member's_sign": {"agree": 4, "disagree": 0}, "on_each_pair's_order": {"agree": 4, "disagree": 1, "too_close_to_tell": 1}}, "r²SCAN against r²SCAN+rVV10": {"on_each_member's_sign": {"agree": 4, "disagree": 0}, "on_each_pair's_order": {"agree": 5, "disagree": 0, "too_close_to_tell": 1}, "mean_difference": -0.07, "mean_absolute_difference_as_percent_of_the_mean_size": 3.2, "mean_absolute_difference_in_changes_between_members_as_percent_of_their_mean_size": 8.6}, "PBEsol against r²SCAN+rVV10": {"on_each_member's_sign": {"agree": 4, "disagree": 0}, "on_each_pair's_order": {"agree": 4, "disagree": 0, "too_close_to_tell": 2}, "mean_difference": 0.13, "mean_absolute_difference_as_percent_of_the_mean_size": 6.0, "mean_absolute_difference_in_changes_between_members_as_percent_of_their_mean_size": 25.7}, "LDA against r²SCAN+rVV10": {"on_each_member's_sign": {"agree": 4, "disagree": 0}, "on_each_pair's_order": {"agree": 4, "disagree": 0, "too_close_to_tell": 2}, "mean_difference": 0.248, "mean_absolute_difference_as_percent_of_the_mean_size": 11.4, "mean_absolute_difference_in_changes_between_members_as_percent_of_their_mean_size": 30.0}, "HSE06 against r²SCAN+rVV10": {"on_each_member's_sign": {"agree": 4, "disagree": 0}, "on_each_pair's_order": {"agree": 5, "disagree": 0, "too_close_to_tell": 1}, "mean_difference": 0.0175, "mean_absolute_difference_as_percent_of_the_mean_size": 0.8, "mean_absolute_difference_in_changes_between_members_as_percent_of_their_mean_size": 4.3}}}, {"quantity": "the wurtzite phase's d33 with its plane clamped, in pm/V", "methods_and_checks": ["DFT, for one domain at 0 K, from structures that the learned potential PET-MAD proposed. Each functional has its own relaxations. Against measurements, the constants d of stress-free cells in r²SCAN+rVV10 had errors of −22 to +28% (9 values) in AlN and its alloys."], "members": [{"member": "n = 0 (Al36Sc12N48)", "r²SCAN+rVV10": 9.06, "r²SCAN": 8.66, "PBEsol": 10.55, "LDA": 10.84, "HSE06": 9.2}, {"member": "n = 1 (Al36Sc12PN47)", "r²SCAN+rVV10": 8.84, "r²SCAN": 8.49, "PBEsol": 10.27, "LDA": 10.48, "HSE06": 8.95}, {"member": "n = 2 (Al36Sc12P2N46)", "r²SCAN+rVV10": 7.7, "r²SCAN": 7.45, "PBEsol": 8.98, "LDA": 9.07, "HSE06": 7.82}, {"member": "n = 4 (Al36Sc12P4N44)", "r²SCAN+rVV10": 8.81, "r²SCAN": 8.53, "PBEsol": 10.57, "LDA": 10.71, "HSE06": 8.96}], "agreement": {"margin": 0.05, "all methods": {"on_each_member's_sign": {"agree": 4, "disagree": 0}, "on_each_pair's_order": {"agree": 4, "disagree": 0, "too_close_to_tell": 2}}, "r²SCAN against r²SCAN+rVV10": {"on_each_member's_sign": {"agree": 4, "disagree": 0}, "on_each_pair's_order": {"agree": 5, "disagree": 0, "too_close_to_tell": 1}, "mean_difference": -0.32, "mean_absolute_difference_as_percent_of_the_mean_size": 3.7, "mean_absolute_difference_in_changes_between_members_as_percent_of_their_mean_size": 12.7}, "PBEsol against r²SCAN+rVV10": {"on_each_member's_sign": {"agree": 4, "disagree": 0}, "on_each_pair's_order": {"agree": 4, "disagree": 0, "too_close_to_tell": 2}, "mean_difference": 1.49, "mean_absolute_difference_as_percent_of_the_mean_size": 17.3, "mean_absolute_difference_in_changes_between_members_as_percent_of_their_mean_size": 36.5}, "LDA against r²SCAN+rVV10": {"on_each_member's_sign": {"agree": 4, "disagree": 0}, "on_each_pair's_order": {"agree": 5, "disagree": 0, "too_close_to_tell": 1}, "mean_difference": 1.67, "mean_absolute_difference_as_percent_of_the_mean_size": 19.4, "mean_absolute_difference_in_changes_between_members_as_percent_of_their_mean_size": 42.1}, "HSE06 against r²SCAN+rVV10": {"on_each_member's_sign": {"agree": 4, "disagree": 0}, "on_each_pair's_order": {"agree": 5, "disagree": 0, "too_close_to_tell": 1}, "mean_difference": 0.13, "mean_absolute_difference_as_percent_of_the_mean_size": 1.5, "mean_absolute_difference_in_changes_between_members_as_percent_of_their_mean_size": 3.4}}}, {"quantity": "the wurtzite phase's thickness coupling kt², in %", "methods_and_checks": ["DFT, for one domain at 0 K, from structures that the learned potential PET-MAD proposed. Each functional has its own relaxations. Against measurements, the coupling of stress-free cells in r²SCAN+rVV10 had errors of −4 to +94% (7 values) in AlN and its alloys."], "members": [{"member": "n = 0 (Al36Sc12N48)", "r²SCAN+rVV10": 16.1, "r²SCAN": 15.0, "PBEsol": 18.0, "LDA": 19.5, "HSE06": 16.6}, {"member": "n = 1 (Al36Sc12PN47)", "r²SCAN+rVV10": 15.1, "r²SCAN": 14.1, "PBEsol": 16.8, "LDA": 18.1, "HSE06": 15.4}, {"member": "n = 2 (Al36Sc12P2N46)", "r²SCAN+rVV10": 12.4, "r²SCAN": 11.7, "PBEsol": 13.9, "LDA": 14.8, "HSE06": 12.8}, {"member": "n = 4 (Al36Sc12P4N44)", "r²SCAN+rVV10": 13.4, "r²SCAN": 12.6, "PBEsol": 15.4, "LDA": 16.4, "HSE06": 13.9}], "agreement": {"margin": 0.15, "all methods": {"on_each_member's_sign": {"agree": 4, "disagree": 0}, "on_each_pair's_order": {"agree": 6, "disagree": 0}}, "r²SCAN against r²SCAN+rVV10": {"on_each_member's_sign": {"agree": 4, "disagree": 0}, "on_each_pair's_order": {"agree": 6, "disagree": 0}, "mean_difference": -0.9, "mean_absolute_difference_as_percent_of_the_mean_size": 6.3, "mean_absolute_difference_in_changes_between_members_as_percent_of_their_mean_size": 10.9}, "PBEsol against r²SCAN+rVV10": {"on_each_member's_sign": {"agree": 4, "disagree": 0}, "on_each_pair's_order": {"agree": 6, "disagree": 0}, "mean_difference": 1.77, "mean_absolute_difference_as_percent_of_the_mean_size": 12.5, "mean_absolute_difference_in_changes_between_members_as_percent_of_their_mean_size": 13.3}, "LDA against r²SCAN+rVV10": {"on_each_member's_sign": {"agree": 4, "disagree": 0}, "on_each_pair's_order": {"agree": 6, "disagree": 0}, "mean_difference": 2.95, "mean_absolute_difference_as_percent_of_the_mean_size": 20.7, "mean_absolute_difference_in_changes_between_members_as_percent_of_their_mean_size": 23.4}, "HSE06 against r²SCAN+rVV10": {"on_each_member's_sign": {"agree": 4, "disagree": 0}, "on_each_pair's_order": {"agree": 6, "disagree": 0}, "mean_difference": 0.425, "mean_absolute_difference_as_percent_of_the_mean_size": 3.0, "mean_absolute_difference_in_changes_between_members_as_percent_of_their_mean_size": 5.5}}}, {"quantity": "the wurtzite phase's C33, in GPa", "methods_and_checks": ["DFT, for one domain at 0 K, from structures that the learned potential PET-MAD proposed. Each functional has its own relaxations. Against measurements, the stiffness of stress-free cells in r²SCAN+rVV10 had errors of −16 to +14% (19 values) in AlN and its alloys."], "members": [{"member": "n = 0 (Al36Sc12N48)", "r²SCAN+rVV10": 248.0, "r²SCAN": 251.0, "PBEsol": 224.0, "LDA": 230.0, "HSE06": 246.0}, {"member": "n = 1 (Al36Sc12PN47)", "r²SCAN+rVV10": 249.0, "r²SCAN": 251.0, "PBEsol": 226.0, "LDA": 232.0, "HSE06": 248.0}, {"member": "n = 2 (Al36Sc12P2N46)", "r²SCAN+rVV10": 263.0, "r²SCAN": 263.0, "PBEsol": 239.0, "LDA": 247.0, "HSE06": 261.0}, {"member": "n = 4 (Al36Sc12P4N44)", "r²SCAN+rVV10": 248.0, "r²SCAN": 249.0, "PBEsol": 223.0, "LDA": 231.0, "HSE06": 246.0}], "agreement": {"margin": 1.5, "all methods": {"on_each_member's_sign": {"agree": 4, "disagree": 0}, "on_each_pair's_order": {"agree": 3, "disagree": 0, "too_close_to_tell": 3}}, "r²SCAN against r²SCAN+rVV10": {"on_each_member's_sign": {"agree": 4, "disagree": 0}, "on_each_pair's_order": {"agree": 3, "disagree": 0, "too_close_to_tell": 3}, "mean_difference": 1.5, "mean_absolute_difference_as_percent_of_the_mean_size": 0.6, "mean_absolute_difference_in_changes_between_members_as_percent_of_their_mean_size": 21.7}, "PBEsol against r²SCAN+rVV10": {"on_each_member's_sign": {"agree": 4, "disagree": 0}, "on_each_pair's_order": {"agree": 3, "disagree": 0, "too_close_to_tell": 3}, "mean_difference": -24.0, "mean_absolute_difference_as_percent_of_the_mean_size": 9.5, "mean_absolute_difference_in_changes_between_members_as_percent_of_their_mean_size": 13.0}, "LDA against r²SCAN+rVV10": {"on_each_member's_sign": {"agree": 4, "disagree": 0}, "on_each_pair's_order": {"agree": 3, "disagree": 0, "too_close_to_tell": 3}, "mean_difference": -17.0, "mean_absolute_difference_as_percent_of_the_mean_size": 6.7, "mean_absolute_difference_in_changes_between_members_as_percent_of_their_mean_size": 13.0}, "HSE06 against r²SCAN+rVV10": {"on_each_member's_sign": {"agree": 4, "disagree": 0}, "on_each_pair's_order": {"agree": 3, "disagree": 0, "too_close_to_tell": 3}, "mean_difference": -1.75, "mean_absolute_difference_as_percent_of_the_mean_size": 0.7, "mean_absolute_difference_in_changes_between_members_as_percent_of_their_mean_size": 6.5}}}]}